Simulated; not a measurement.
{"formula": "Si3N4", "space_group": "P6_3/m", "property": "point defect", "of": {"defect": "H on N's site", "site": ["N", "2c", "1/3", "2/3", 0.25]}, "method": {"name": "r²SCAN supercell at one k-point, searched from several starting structures in PBEsol, corrected for its size, and set against HSE06's band edges, with the energies of the states that are stable or nearly so from a larger supercell of 168 atoms", "program": "VASP 6.6.1, with our DFT code for the band edges and the permittivity, and pydefect 0.10.1 for the correction", "known_error": "This sort of defect wasn't checked systematically, but donors' levels deeper than 0.1 eV were 0.4 eV from measured ones on average, and anion vacancies' 0.6 eV; formation energies were 0.5 eV off for Schottky and Frenkel pairs, nearly all in halides, and a like calculation of neutral oxygen vacancies was 0.8 eV off; those tests had no larger supercell."}, "notes": ["The remaining notes are on the crystal's structure and ground state.", "The gap in r²SCAN is typically 20 to 30% too narrow, by our tests."], "values": {"host_band_gap_eV": 5.77, "stable_charges": [2, 0, -2], "transition_levels": [{"charges": "+2/0", "above_valence_band_eV": 2.1, "below_conduction_band_eV": 3.67}, {"charges": "0/-2", "above_valence_band_eV": 4.45, "below_conduction_band_eV": 1.32}], "formation_energy_with_fermi_level_at_valence_band_top_eV": {"+2": -0.24, "+1": 2.0, "0": 3.95, "-1": 8.56, "-2": 12.85, "-3": 18.66, "-4": 24.82}, "formation_energy_with_fermi_level_in_mid_gap_eV": 3.95, "growth_for_these_energies": {"favours_the_defect": "most", "chemical_potentials_from_elements_at_0_K_eV": {"H": -0.71, "N": -2.25}, "in_equilibrium_with": ["H₂ gas at 1000 K and 1 bar", "elemental Si"]}, "capture_of_a_carrier": {"charge_before": 2, "captures": "electron", "zero_phonon_line_eV": 3.52, "relaxation_energy_eV": 1.15, "mean_phonon_energy_meV": 72, "huang_rhys_factor": 16.0, "classical_barrier_to_nonradiative_capture_eV": 1.22, "emission_peak_if_radiative_eV": 2.37, "emission_width_at_300_K_eV": 0.72}}, "structure": {"cell": {"a": 7.606, "c": 2.906}, "sites": [["Si", "6h", 0.1755, 0.4061, 0.25], ["N", "2c", "1/3", "2/3", 0.25], ["N", "6h", 0.3303, 0.2991, 0.25]], "relaxed_in": "r²SCAN", "starting_structure": "a measured one from the Crystallography Open Database"}, "ground_state": {"method": "r²SCAN", "program": "our DFT code", "energy_above_hull_meV_per_atom": 0, "magnetic_order": "none"}, "notes_on_the_results": {"notes": ["Charges from +2 to −4 were calculated, in a supercell of 84 atoms whose images lie 9.6 Å apart. There, at one mean-value k-point, away from Γ, VASP relaxed 54 defect structures with PBEsol, and then, with r²SCAN, the best at each charge that the defect held. A relaxation stops, often at its first step in the second functional, once it is predicted to gain under 4 meV more in the first or 8 meV in the second, and that gain is counted. One that runs out of steps may have up to 50 meV left. The size correction (after Kumagai and Oba) uses a static permittivity of 7.7. Each of two sites of N had its own search through the charges. The numbers here are for the site N1, on which the defect costs least in r²SCAN, to within 0.05 eV, at a charge of 0.", "Aligned by the mean electrostatic potential, HSE06's valence-band top lies 0.68 eV below r²SCAN's, and its conduction-band bottom 0.11 eV above r²SCAN's, whose gap is 4.98 eV with the supercell's settings. Unless it is said below, a deep level stays put while those edges move, so its depth changes by that edge's shift.", "With r²SCAN, VASP also relaxed the states that are stable or nearly so in a larger supercell, of 168 atoms whose images lie 13.2 Å apart, and corrected them likewise. That changed their energies by +0.04 eV at +2, +0.01 eV at +1, −0.03 eV at 0, +0.03 eV at −1, +0.05 eV at −2 and +0.06 eV at −3. The results include those changes, while the structures, the relaxation that follows a capture and any other state's energy are the first cell's. Counting from the valence-band top, the first cell alone gave (+2/0) at 2.13 eV; (0/−2) at 4.41 eV.", "The level (+2/0) takes more than one electron at once (negative U), and there the charge +1 lies 0.15 eV higher. The level (0/−2) takes more than one electron at once (negative U), and there the charge −1 lies 0.16 eV higher.", "At a charge of +2, it has 2 Si at 1.76 Å, where N had 3 Si at 1.73 Å (of which 1 Si is now 2.70 Å away), and lies 0.3 Å off the site. At a charge of 0, it has 1 Si at 1.42 Å, where N had 3 Si at 1.73 Å (of which 2 Si are now 2.07 to 2.14 Å away), and lies 0.7 Å off the site. At a charge of −2, it has 2 Si at 1.58 to 1.68 Å, where N had 3 Si at 1.73 Å (of which 1 Si is now 2.48 Å away), and lies 1.3 Å off the site.", "At a charge of −4 it or the atoms near it can rearrange, but the best such structure that was found misses being stable by 0.43 eV where it comes nearest: it has 2 Si at 1.52 to 1.80 Å, where N had 3 Si at 1.73 Å (of which 1 Si is now 2.36 Å away), and lies 1.4 Å off the site.", "At a charge of +2 the defect can capture an electron from the conduction-band bottom, which frees 3.52 eV. The atoms then move, by 3.4 amu^½ Å in mass-weighted distance, and give 1.15 eV to phonons, so the emission peaks at 2.37 eV. Of that relaxation, 0.22 eV is the correction for the cell's size, mostly for the ions' polarisation beyond it. The motion and its forces are only those within the cell. By the forces that set off that motion, the phonons' mean energy is 72 meV, and so the Huang–Rhys factor is 16. That makes the band 0.68 eV wide at half its height in the cold, and 0.72 eV at 300 K. The two states' parabolas cross 1.2 eV up, which is the classical barrier to capture without light. Any error in HSE06's gap passes into these energies. This capture is at the level (+2/+1), 2.25 eV above the valence-band top and 3.52 eV below the conduction-band bottom. That isn't among the levels above, since the state at a charge of +1 misses being stable by 0.15 eV where it comes nearest. In that state, with one unpaired electron and 63% of the atoms' spin on three Si and one N, it has 1 Si at 1.55 Å, where N had 3 Si at 1.73 Å (of which 2 Si are now 2.06 to 2.14 Å away), and lies 0.4 Å off the site. Stiff modes rule the phonons' mean energy, so the Huang–Rhys factor is a lower bound. The electron is taken from its band's edge, though by this method it first traps itself in this crystal, by perhaps 0.28 eV, which would lower the zero-phonon line by as much. In our tests in GaN, this method's emission peaks were 0.15 to 0.9 eV too low.", "The levels on the other site are only for information, and are from r²SCAN's energies in the first supercell, counted from HSE06's valence-band top. On N2 it costs 0.05 eV more in mid-gap, and has (+2/0) at 2.08 eV; (0/−2) at 3.72 eV; (−2/−3) at 5.67 eV.", "H₂ and N₂ are taken as no richer than at 1000 K and 1 bar, and all else is at 0 K. With the Fermi level less than 0.12 eV above the valence-band top its energy is below zero, so it would form until it had pushed the Fermi level back.", "The size correction reaches 4.0 eV in the first supercell, so the energy at a charge of −3 and −4 is less sure. Only the nearest neighbours are listed, so longer bonds may be left out. An element's sites are numbered in the order in which the structure lists them. HSE06 often makes so wide a gap too narrow, by a few tenths of an eV or, in the widest, by over 2 eV, so levels may lie further from one edge or both than is given, and one just inside the true gap may be missed. The edges' error also passes into the formation energies of charged states, and of those with a shallow or localised carrier.", "The functionals r²SCAN and HSE06 agree that this defect can turn positive (a donor level) or negative (an acceptor level), and that it is stable at a charge of +2, 0 and −2. A level counts here however deep it is, and needn't dope the crystal. Of the levels that can be compared, (+2/0) differs most: r²SCAN and HSE06 put it 36% and 35% of the way up their gaps, and differ by 1% of the gap. These results aren't independent: the hybrid starts from r²SCAN's structures and spins and tries no other charge, and r²SCAN takes HSE06's band edges. The defect wasn't calculated in DD-RSH-CAM."]}, "run_times": {"this_property": ["Our DFT code, r²SCAN single point (14 atoms, 72 k-points): 5 s on 4 vCPUs (AMD EPYC).", "Our DFT code, HSE06 single point with band energies (14 atoms, 63 k-points, bands at 6 k-points): 34 s on 16 vCPUs (AMD EPYC).", "Our DFT code, r²SCAN single point with band energies (14 atoms, 160 k-points, bands at 4 k-points): 6 s on 4 vCPUs (AMD EPYC).", "Our DFT code, r²SCAN DFPT Γ-point phonons, permittivity and Born charges with their ground state (14 atoms, 72 k-points, further k-points of its own for the field's response): 18 s on 16 vCPUs (AMD EPYC).", "pydefect, finite-size charge corrections, 62 runs: 2 to 4 s each on 4 vCPUs, summing to 2.7 min.", "Its runs, timed or not, include those on the perfect crystal, and any on an element, but not those behind its hull of competing phases."]}}